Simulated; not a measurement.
{"formula": "Ba3Sr3Ge4", "space_group": "Amm2", "property": "magnetic ground state among collinear orders", "method": {"name": "r²SCAN", "program": "dft", "known_error": "On metals with no moment on V to Ni or in an f shell in our tests, it told rightly whether a magnet has a net moment or is an antiferromagnet in 4 of 7, gave moments to 7 of 18 that have no magnetic order, and made weak magnets' moments several times too large. Its competing phases and elements may have used any of our builds. Put on one zero, their energies agreed within 0.13 meV per atom in nine of ten, but about one magnetic run in fifty ended in another state."}, "notes": ["The moments are spins alone, and a site's is that within a sphere whose radius is about 0.4 of its atom's shortest bond.", "A label such as Ba1 counts that element's sites, in the structure's order."], "caution": "Some of these results are doubtful; see the notes after them.", "values": {"magnetic_order": "antiferromagnetic", "kind_of_order_is_decided_in_this_method": true, "net_moment_μB_per_formula_unit": 0.0, "site_moments_μB": {"Ba1": [0.08, -0.08], "Ba2": [0.05, -0.05]}, "list_of_orders": [{"order": "the ground state's order", "energy_meV_per_magnetic_atom": -9.4}, {"order": "weak moments", "energy_meV_per_magnetic_atom": 0}, {"order": "no moments", "energy_meV_per_magnetic_atom": 56}]}, "structure": {"cell": {"a": 4.983, "b": 11.906, "c": 11.721}, "sites": [["Ba", "2a", 0, 0, 0], ["Ba", "4d", 0, 0.1695, 0.3318], ["Sr", "2a", 0, 0, 0.6567], ["Sr", "4e", 0.5, 0.2491, 0.5811], ["Ge", "2b", 0.5, 0, 0.224], ["Ge", "2b", 0.5, 0, 0.4451], ["Ge", "4e", 0.5, 0.1055, 0.824]], "relaxed_in": "r²SCAN", "starting_structure": "a calculated one from the Alexandria database"}, "ground_state": {"method": "r²SCAN", "program": "dft", "energy_above_hull_meV_per_atom": 88}, "notes_on_the_results": {"notes": ["By their coarse meshes of k-points, the list's energies can be several meV off.", "Spins are parallel out to 4.40 Å, and opposed in all of the Ba1–Ba1 pairs at 4.98 Å and in all of the Ba2–Ba2 pairs at 4.98 Å. The spins form alternating (100) layers, 5.0 Å apart. Only some starts reach its moments, and DFT often gives such a metal moments that the real one lacks, so this one's may not be real.", "This is the lowest state found from seven collinear starts. The list's distances and energies, per Ba, are from rougher runs with fewer k-points, on the structure relaxed from parallel spins. With the two compared states relaxed and with the full k-points, this state lies 15.0 meV per Ba below the state with weak moments."]}}